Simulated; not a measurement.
{"formula": "Li2CoSnS4", "space_group": "Pc", "property": "surface energy and band edges", "of": {"face": "(0 1 0)", "termination": "S, with LiCoS at 0.13 Å beneath it as cut"}, "method": {"name": "r²SCAN on a slab, with HSE06 for the band edges that are marked so", "program": "dft", "known_error": "Magnets with a gap are untested, and on ten faces of other crystals ionisation energies were on average 0.8 eV too low in r²SCAN and 0.4 eV off in HSE06, and up to 1.7 and 1.1 too low."}, "notes": ["The slab was started in the crystal's magnetic order, and no other was tried at the face.", "The band edges are the crystal's own, and leave out the face's states in the gap.", "The moments are sizes, for each element's outermost atoms, however deep those lie. Each is within a sphere whose radius is about 0.4 of its atom's shortest bond, so a change in that bond at the face changes the value by that alone.", "The cut breaks 4.0 Co–S (2.29 Å) and 4.0 Li–S (2.43 Å) bonds per nm², for the two new faces together.", "The slab's atoms weren't shaken in DFT, so any distortion that orders the orbitals at the face may have been missed. In our tests with a U on six faces whose ions have a choice of orbitals, shaking lowered two surface energies, by 12 and 23%.", "The slab is bare and stoichiometric. A learned potential (PET-OMat) chose its cut and starting positions, from which r²SCAN relaxed it, with its middle held. A reconstruction may have been missed.", "The values leave out spin–orbit coupling.", "The remaining notes are on the crystal's structure and ground state.", "r²SCAN can choose the wrong magnetic order, or give one to a crystal that really has none."], "caution": "The crystal's structure or ground state is in some doubt; see the notes after the results.", "values": {"surface_energy_J_per_m2": 0.46, "ionisation_energy_eV": 5.88, "electron_affinity_eV": 4.35, "ionisation_energy_hse06_eV": 6.7, "electron_affinity_hse06_eV": 3.65, "gap_at_face_eV": 1.3, "empty_surface_states_below_conduction_bottom_eV": 0.23, "tensile_surface_stress_averaged_over_directions_N_per_m": 0.2, "outer_atoms_move_out_from_slab_middle_A": {"S": 0.11}, "moment_within_spheres_of_topmost_atoms_μB": {"Co": 2.33}, "their_moment_within_spheres_in_the_crystal_μB": {"Co": 2.37}}, "structure": {"cell": {"a": 6.365, "b": 6.707, "c": 10.184, "beta": 128.68}, "sites": [["Li", "2a", 0, 0.1628, 0], ["Li", "2a", 0.2536, 0.3359, 0.753], ["Co", "2a", 0.5018, 0.1725, 0.5041], ["Sn", "2a", 0.7454, 0.3282, 0.2501], ["S", "2a", 0.1354, 0.1752, 0.4995], ["S", "2a", 0.3767, 0.3169, 0.2607], ["S", "2a", 0.6195, 0.1504, 0.0041], ["S", "2a", 0.8565, 0.3306, 0.7406]], "relaxed_in": "r²SCAN", "starting_structure": "a measured one from the Crystallography Open Database", "slab": {"atoms": 96, "thickness_A": 20.1, "surface_cell": {"a": 6.37, "b": 15.9, "gamma": 90.0}}}, "ground_state": {"method": "r²SCAN", "program": "dft", "energy_above_hull_meV_per_atom": 0, "magnetic_order": "antiferromagnetic"}, "notes_on_the_results": {"notes": ["The remaining notes are on the crystal's structure and ground state.", "Without a U, the gap in r²SCAN of a compound with moments on an open d shell can be several times too narrow."]}, "run_times": {"this_property": ["The learned potential PET-OMat, first guess at the structure, which DFT may not use (32 atoms): 12 s on 4 vCPUs (AMD EPYC).", "The learned potential PET-OMat, screening and relaxations of candidate slabs, 4 runs: from 85 s (at most 96 atoms, 1 face) to 6.2 min (at most 200 atoms, 6 faces) on 16 vCPUs, summing to 15 min.", "r²SCAN single point, 25 runs (spin-polarised): from 30 s (32 atoms, 20 k-points) to 27 min (64 atoms, 81 k-points, cell with vacuum) on 16 vCPUs, summing to 2.9 h.", "r²SCAN relaxation in a fixed cell, 10 runs (spin-polarised, cell with vacuum): from 2.0 min (32 atoms, 9 k-points, 6 steps) to 14 min (64 atoms, 36 k-points, 4 steps) on 16 vCPUs (Intel Xeon), summing to 61 min.", "r²SCAN single point with band energies, 4 runs (spin-polarised): from 21 s (32 atoms, 12 k-points, bands at 1 k-point) to 12 min (96 atoms, 10 k-points, bands at 11 k-points, cell with vacuum) on 16 vCPUs, summing to 32 min.", "HSE06 single point with band energies (32 atoms, 12 k-points, bands at 4 k-points, spin-polarised): 1.8 min on 32 vCPUs (Intel Xeon).", "HSE06 single point, 4 runs (spin-polarised, cell with vacuum): from 5.3 min (64 atoms, 2 k-points) to 15 min (64 atoms, 3 k-points) on 16 vCPUs (Intel Xeon), summing to 38 min.", "Together these used 87 vCPU-hours.", "These runs were for 5 cuts of its faces together."]}}